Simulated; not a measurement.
{"title": "A matched pair for the selective deposition of HfO₂: Hf(NEtMe)₄, with no inhibitor, on Cu(111) and on H-terminated cristobalite", "precursor": "Hf(NEtMe)₄ [tetrakis(ethylmethylamido)hafnium]", "series": ["Selective deposition: each precursor, with no inhibitor, on two surfaces. The first is bare Cu(111), and the second is α-cristobalite SiO₂(101) with 4.9 Si–H per nm²", "Selective deposition: Hf(NEtMe)₄ [tetrakis(ethylmethylamido)hafnium], with no inhibitor, on two surfaces. The first is bare Cu(111), and the second is each member in turn"], "method": "Plane-wave PAW DFT, on periodic slabs. Learned potentials quenched any glass and proposed the poses and paths, and r²SCAN+rVV10 refined the lowest, so it gives the structures, bond lengths and charges. The other functionals' energies are single points on those structures, with hybrids only where the slab has a gap. A lower pose or path may exist, and only a few sorts of first reaction were searched.", "known_errors": "Such calculations failed our test of whether they predict a measured selectivity. A kinetic rule, which we fixed beforehand, turned their energies into a call of growth on one surface, on the other, or with no selectivity. It was right for 22 of 50 published cases (44%), where always saying “no selectivity” is right for 25. Of the 25 selective cases it got 6 and had 3 backwards, and it called 9 of the other 25 selective. Where all the functionals agreed it was right for 19 of 38. On 24 further cases it got 11, as does that same guess. This tests the slabs, the energies and that rule together, and says nothing of any one energy's accuracy. The simpler comparisons of rates that are given here weren't tested themselves, and neither they nor the methods' agreement should be read as a forecast of whether or where a film grows. Each surface is one small, ideal patch, which is taken to stay as it is. A rate is that of the most reactive site that was found, however scarce, so a face with few such sites can seem as reactive as one with many. Steps, grain boundaries, dirt, later reactions, the precursor's decomposition in the gas and the growth of nuclei are left out, so a ratio of first steps' rates isn't a film's selectivity. This method's transition states missed our check against measurements: r²SCAN+rVV10 put 18 of 19, mostly of small molecules on silicon and metals, lower against the gas than experiments do, and was off by 0.38 eV on average (76% of their mean size, or 3.7 decades in a rate at 250 °C), and rev-vdW-DF2 by 0.30 eV (59%). A second check judged r²SCAN+rVV10's mean errors by pass marks that we fixed beforehand. Its measurements are mostly of small molecules, and its desorptions mostly of weakly bound ones, near 200 K. The 55 free-energy barriers to desorption from metals were 22% off, mostly too high, which passes, but is no better than guessing one value for all (rev-vdW-DF2 was 30% off, mostly too low, and misses). Without Au and Ag r²SCAN+rVV10's error is 32%, which would miss. The 31 on bare oxides and graphite were 18% off, which passes (rev-vdW-DF2 was 29% off, and misses). The 20 prefactors of desorption were 1.5 decades off, mostly too high, which only just passes, but is no better than guessing one value for all. The 16 free-energy barriers to a first reaction on metals were 26% off, mostly too low, which misses (rev-vdW-DF2 was 26% off, mostly too low, and misses). The 14 free-energy barriers to a layer's decomposition on metals were 51% off, mostly too high, which misses, and is no better than guessing one value for all (rev-vdW-DF2 was 50% off, and misses). The worst was four times too high, in a perfect layer that left its fragments no free site, and 3 more layers gave no value. The 10 chances that a precursor reacts at a collision were 4.2 decades off, too high in 8, which misses, and is no better than guessing one value for all (rev-vdW-DF2 was 4.0 decades off, too high in 8, and misses). About half of those references are our estimates from the dose that saturates a face, whereas the calculation is for its best site. The 12 chances that H₂ or CH₄ reacts at a collision with a metal were 1.6 decades off, too high in 12, which passes (rev-vdW-DF2 was 1.0 decades off, too high in 10, and passes). The 43 full layers' densities were 27% off, which misses. On metals the outcome was right for 42 of 43 molecules that react on heating, and 18 of 27 that leave whole, which misses. Another 5 of its slowest cases hadn't ended. No rate was checked for a precursor of Mo, Ru or Hf, on a native oxide, or for any precursor on a layer.", "definitions": "Energies are electronic ones, in eV, with no zero-point term. A binding energy, a top and a reaction energy count from the surface and the molecule apart, and are negative where they lie lower. A reaction's top is its highest saddle, or what stands in for one, and its products may lie higher still. Its barrier is that top above the whole molecule's bound state, as it's given. No barrier was searched between that state and the gas or a path's start, so the desorption barrier is taken as the binding's size. A reaction's values are those of the site where its path was followed, and its product may lie lower at another. A table of the fastest reaction's rates takes each method's own fastest at each temperature. A star marks what is bound to the surface, and ·H a molecule or ligand that has taken up a hydrogen.", "rates": {"about": "Rates are by transition-state theory, from each named method's energies on r²SCAN+rVV10's structures, with a value for each temperature. The spread is the range of the methods' logarithms. rev-vdW-DF2 and optB88-vdW are close kin, so their agreement shows little. Gases are ideal, with their translation, rigid rotation, symmetry number and spin. Calculated vibrations are r²SCAN+rVV10's harmonic ones, of the whole molecule and of the surface's light atoms that it engages. A small imaginary one counts as real, and any under 50 cm⁻¹ is raised to that. Estimated vibrations come from a rule of ours, which turns a gas's rigid motions into soft vibrations and is fitted to calculated ones, so their prefactors are only typical ones. On 919 calculated states, most of them outside that fit, it misses the free energy's thermal part by 12% on average (about 13-fold in a rate at 280 °C), and by far more with bulky ligands, so it's shifted to match a like calculated state where there is one. Every site is taken to cover 0.2 nm², to match the calculated one, to ignore its neighbours and to trap each molecule that strikes it while it's empty. Desorption follows from that by detailed balance. “At once” marks a constant over kT/h, about 10¹³ s⁻¹, where this theory fails and no spread is given. A reaction's rate is how fast an unreacted site is converted for good, if that were its only reaction. A product can fall back until its by-product leaves, or until a further step uses it up, which is assumed to take a second. Only the time that a site spends unreacted is counted, so a rate can exceed that step's. An H atom that splits off an arriving molecule on a metal is assumed not to return. The rate includes the wait for a molecule, so it can't exceed the collisions, and methods that all reach that limit may still differ on the barrier. Tunnelling, other conformers and a weakly bound molecule's free gliding are left out, so the spread isn't the whole error. These are single steps on an ideal face, and not rates of growth.", "celsius": [150, 250, 350], "pressures_Pa": {"precursor": 10}}, "surfaces": {"Cu(111)": {"is": "bare Cu(111)", "work_function_eV": {"r²SCAN+rVV10": 4.94}}, "H-terminated cristobalite": {"is": "α-cristobalite SiO₂(101) with 4.9 Si–H per nm²", "slab's_band_edges_from_the_vacuum_eV": {"r²SCAN+rVV10": {"highest_filled": -8.14, "lowest_empty": -0.74}, "HSE06-D3(BJ)": {"highest_filled": -8.93, "lowest_empty": -0.38}}}}, "precursor_on_the_clean_surfaces": {"Cu(111)": {"cell": "1.48 nm², 108 atoms before the gas, 3×3 k-points and 510 eV", "whole_molecule": {"held_by": "3 bonds between its Hf and the face's Cu and 2 bonds between its N and the face's Cu", "shortest_distances_Å": {"its Hf to the face's Cu": 3.02, "its N to the face's Cu": 2.22}, "its_most_stretched_bond": "Hf–N, by 4%", "bader_charge_of_the_bound_molecule_e": 0.11, "binding_energy_eV": {"r²SCAN+rVV10": -1.93, "rev-vdW-DF2": -1.32, "optB88-vdW": -1.54, "spread": "0.61 eV (32%)"}, "vibrations": "calculated", "desorption": {"log10_prefactor_per_second_at_250_C": 21.7, "log10_rate_constant_per_second": {"r²SCAN+rVV10": [-0.3, 3.9, 6.7], "rev-vdW-DF2": [6.9, 9.7, 11.6], "optB88-vdW": [4.3, 7.7, 9.9], "spread": [7.2, 5.8, 4.9]}}}, "fastest_reaction_by_r²SCAN+rVV10_at_250_C": {"equation": "Hf(NEtMe)₄ → C₁₂H₃₁HfN₄* + H*, by C–H scission", "doubts": ["Some of these results are doubtful; see the notes after them."], "sort": "scission of one of its C–H bonds", "lengths_at_its_top_Å": {"C–H, parting": 1.64}, "bader_charge_of_the_gas's_atoms_at_its_end_e": 0.3, "barrier_eV": {"r²SCAN+rVV10": 0.6, "rev-vdW-DF2": 0.56, "optB88-vdW": 0.61, "spread": "0.05 eV (8%)"}, "top_eV": {"r²SCAN+rVV10": -1.33, "rev-vdW-DF2": -0.76, "optB88-vdW": -0.93, "spread": "0.57 eV (43%)"}, "reaction_energy_eV": {"r²SCAN+rVV10": -1.64, "rev-vdW-DF2": -1.05, "optB88-vdW": -1.23, "spread": "0.59 eV (36%)"}, "vibrations": "calculated and estimated", "log10_prefactor_per_second_at_250_C": 13.6, "notes_on_the_results": {"doubts": ["By r²SCAN+rVV10 at 250 °C its H could return within a second, so its rate holds only if that H is carried off."]}}, "log10_rate_of_the_fastest_reaction_per_site_per_second": {"r²SCAN+rVV10": [4.1, 4.1, 4.0], "rev-vdW-DF2": [4.1, 3.6, 2.6], "optB88-vdW": [4.1, 4.0, 3.7], "spread": [0.0, 0.5, 1.4]}, "other_reactions": [{"equation": "Hf(NEtMe)₄ → Hf(NEtMe)₃* + NEtMe*", "doubts": ["Some of these results are doubtful; see the notes after them."], "r²SCAN+rVV10": {"top_eV": -1.52, "reaction_energy_eV": -2.09}, "notes_on_the_results": {"doubts": ["At 250 °C its product mostly falls back.", "Its reaction energy is that of a lower form of the product, to which no way was calculated."]}}]}, "H-terminated cristobalite": {"cell": "1.63 nm², 104 atoms before the gas, 1×1 k-points and 540 eV", "whole_molecule": {"held_by": "no bond or hydrogen bond, going by distances", "shortest_distances_Å": {"its Hf to the face's H": 3.06}, "bader_charge_of_the_bound_molecule_e": 0.01, "binding_energy_eV": {"r²SCAN+rVV10": -0.68, "rev-vdW-DF2": -0.61, "optB88-vdW": -0.96, "HSE06-D3(BJ)": -0.86, "ωB97M-V": -0.79, "spread": "0.35 eV (51%)"}, "vibrations": "calculated", "desorption": {"log10_rate_constant_per_second": {"r²SCAN+rVV10": [12.0, "at once", "at once"], "rev-vdW-DF2": [12.8, "at once", "at once"], "optB88-vdW": [8.7, 10.6, 11.9], "HSE06-D3(BJ)": [9.8, 11.5, 12.7], "ωB97M-V": [10.6, 12.2, "at once"], "spread": [4.1, null, null]}}}, "fastest_reaction_by_r²SCAN+rVV10_at_250_C": {"equation": "Si–H* + Hf(NEtMe)₄ → Si–NEtMe* + HfH(NEtMe)₃", "doubts": ["Some of these results are doubtful; see the notes after them."], "sort": "a swap of its NEtMe for the hydrogen of the face's Si–H", "lengths_at_its_top_Å": {"Si–H, parting": 2.17, "Si–N, forming": 1.78, "Hf–H, forming": 1.88}, "barrier_eV": {"r²SCAN+rVV10": 0.49, "rev-vdW-DF2": 0.66, "optB88-vdW": 0.66, "HSE06-D3(BJ)": 0.52, "ωB97M-V": 0.41, "spread": "0.25 eV (51%)"}, "top_eV": {"r²SCAN+rVV10": -0.2, "rev-vdW-DF2": 0.05, "optB88-vdW": -0.3, "HSE06-D3(BJ)": -0.34, "ωB97M-V": -0.38, "spread": "0.43 eV (215%)"}, "reaction_energy_with_the_by_product_in_the_gas_eV": {"r²SCAN+rVV10": 0.12, "rev-vdW-DF2": 0.17, "optB88-vdW": 0.13, "HSE06-D3(BJ)": 0.05, "ωB97M-V": 0.04, "spread": "0.13 eV (108%)"}, "desorption_barrier_of_the_by_product_eV": {"r²SCAN+rVV10": 0.33, "rev-vdW-DF2": 0.13, "optB88-vdW": 0.46, "HSE06-D3(BJ)": 0.4, "ωB97M-V": 0.46, "spread": "0.33 eV (100%)"}, "vibrations": "calculated and estimated", "log10_prefactor_per_second_at_250_C": 8.7, "notes_on_the_results": {"doubts": ["Its top has no imaginary vibration among the atoms that were moved, so it's very flat, or needs more of the face to move."]}}, "log10_rate_of_the_fastest_reaction_per_site_per_second": {"r²SCAN+rVV10": [-4.8, -5.1, -5.3], "rev-vdW-DF2": [-7.7, -7.5, -7.2], "optB88-vdW": [-3.6, -4.1, -4.4], "HSE06-D3(BJ)": [-3.1, -3.7, -4.1], "ωB97M-V": [-2.6, -3.3, -3.7], "spread": [5.1, 4.2, 3.5]}, "other_reactions": [{"equation": "Si–H* + Hf(NEtMe)₄ → Si–Hf(NEtMe)₃* + HNEtMe", "r²SCAN+rVV10": {"top_eV": 0.63, "reaction_energy_with_the_by_product_in_the_gas_eV": 0.52}}]}}, "run_times": {"about": "Measured hours of all the calculations that this pair draws on, most of which other records share. A card is a GPU.", "programs": ["dft", "dft", "PET-MAD-S 1.6.0", "simple-dftd3 1.7"], "r²SCAN+rVV10": {"core_hours": 1221.59}, "rev-vdW-DF2": {"core_hours": 57.86}, "optB88-vdW": {"core_hours": 54.06}, "HSE06-D3(BJ)": {"core_hours": 19.66}, "ωB97M-V": {"core_hours": 42.49, "card_hours": 0.01}, "searches, and other runs": {"core_hours": 246.67, "card_hours": 0.11}}}